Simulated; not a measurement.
{"formula": "MgMnTe2", "space_group": "R3m", "property": "magnetocrystalline anisotropy and orbital moments", "method": {"name": "r²SCAN with spin–orbit coupling, in the projected form, by second variation", "program": "dft", "known_error": "On insulators with first-row d³ or high-spin d⁵ ions in our tests, it missed the measured anisotropy by up to 0.35 meV per magnetic atom. On eight of those in the DFT code, second variation missed by up to 0.13 meV, which was half of that crystal's measured value, and gave the wrong sign for one with a tiny anisotropy. r²SCAN has no unique form for spins that can tilt. On 60 random magnets with small cells, in the DFT code but with older PAW data and coarser k-meshes, the spin–orbit part in its multicollinear form, which we trust less, differed from the projected form's by a median of 21%, and had the other sign for 6. In the projected form, second variation came within 10% of self-consistent runs for 56 of the 58 of those that had both."}, "notes": ["These values belong to the calculated collinear order, which may well not be the real one, and another order would have others.", "The anisotropy is for 0 K, and includes the dipolar energy. We haven't tested the orbital moments against measurements.", "The remaining notes are on the crystal's structure and ground state.", "A non-collinear magnetic order, of which none was calculated, may be lower.", "Without a U, the gap in r²SCAN+rVV10 of a compound with moments on an open d shell can be several times too narrow.", "With spin–orbit coupling a gap in r²SCAN+rVV10 is usually too narrow, so it needn't be nearer the real one than the gap without.", "r²SCAN+rVV10 can choose the wrong magnetic order, or give one to a crystal that really has none."], "caution": "The crystal's structure or ground state is in some doubt; see the notes after the results.", "values": {"anisotropy_constant_MJ_per_m3": 0.013, "anisotropy_energy_meV_per_magnetic_atom": 0.01, "easy_axis": "b", "hard_axis": "[1 0.50 −0.12]", "direction_is_clear_of_the_known_error": false, "orbital_moments_μB": {"spins along b": {"Mn": 0.025}, "spins along [421]": {"Mn": 0.025}}}, "structure": {"cell": {"a": 4.499, "c": 22.043}, "sites": [["Mg", "3a", 0, 0, 0], ["Mn", "3a", 0, 0, 0.4995], ["Te", "3a", 0, 0, 0.1267], ["Te", "3a", 0, 0, 0.6231]], "relaxed_in": "r²SCAN+rVV10", "starting_structure": "a calculated one from the Alexandria database"}, "ground_state": {"method": "r²SCAN+rVV10", "program": "dft", "energy_above_hull_meV_per_atom": 23, "magnetic_order": "antiferromagnetic"}, "notes_on_the_results": {"notes": ["In the calculated order, spins are opposed in 2/3 of the Mn–Mn pairs at 4.50 Å. The real crystal's pattern can be another.", "Spin–orbit coupling is added to the collinear state by second variation. In r²SCAN the spin moments within atomic spheres are Mn ±4.39 μB. Without spin–orbit coupling, and on a rough k-mesh, the gap is about 2.3 eV.", "The easiest direction comes out as b. Spins along [421] cost 0.0101 meV per magnetic atom more, and along [1 0.50 −0.12], the hardest, 0.1542. The barrier between the first two is K = 0.0125 MJ/m³, to within about 0.0003 from the k-points and their smearing. K is less than semilocal functionals usually miss by in an insulator, so which direction is easier isn't settled. The order has less symmetry than the crystal, and this is for the domain whose spins are reversed by the shortest step along [110] and kept by that along b.", "In meV per magnetic atom, the energy along [421] less that along b is made of −0.0208 from spin–orbit coupling in second variation and +0.0308 from the dipolar fields between the atoms (without a sample's shape). Half the change in each element's spin–orbit energy is Mg −0.0003, Mn +0.0131, Te −0.0306. That splits what two elements cause together equally between them, and would add up to the first part if second order were exact.", "Orbital moments are means over a site's atoms, projected on orthogonalised (Löwdin) atomic orbitals, in second variation, and positive where parallel to the atom's spin.", "The dipolar part is summed over the spin density of the run without spin–orbit coupling. It leaves out each atom's field on itself, taking an atom to be all the points that lie nearest to it. With touching spheres as the atoms, it would be +0.0302 meV per magnetic atom, in place of +0.0308.", "In its projected form, r²SCAN sees the spin density only along the direction that is being tested, so a tilt of the spins away from that direction has no exchange field.", "The finest k-mesh has 288 points, with a smearing of 0.05 eV. The directions are compared by their free energies at that smearing. The PAW data and the cutoff, of 528 eV, are the defaults of the DFT code.", "The remaining notes are on the crystal's structure and ground state.", "In its magnetic order, a distortion strains the crystal by up to 0.4%, which is averaged out in the structure that is given."]}, "run_times": {"this_property": ["r²SCAN single point (8 atoms, 36 k-points, spin-polarised): 17 s on 4 vCPUs (Intel Xeon).", "NumPy and SciPy, dipolar sum over the spin density: 6 s on 4 vCPUs (Intel Xeon).", "r²SCAN single point with force-theorem magnetic anisotropy, continued from the converged state, 2 runs (8 atoms, 36 k-points, spin-polarised): 78 s and 4.0 min (288-point k-mesh for the non-self-consistent bands) on 4 vCPUs (Intel Xeon).", "Together these used 23 vCPU-minutes."]}}